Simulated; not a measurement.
{"film": "amorphous In–Ga–Zn oxide (In:Ga:Zn = 10:1:1)", "defect": "an added H₂ molecule", "series": "H₂ molecules in amorphous In–Ga–Zn oxide (In:Ga:Zn = 10:1:1), from site to site", "method": "Plane-wave PAW DFT in our DFT code, at the one k-point (¼, ¼, ¼) and at the film's own fixed lattice. r²SCAN found the structures, with the middle of a smooth cutoff at 330 eV in the searches and then at 540 eV. HSE06, DD-PBE0 and HISS are single points at those structures, at 510 eV. DD-PBE0 has 1/ε∞ = 0.25 of exact exchange, by the film's calculated ε∞, and HISS is a double range-separated hybrid. An even number of electrons was relaxed without spin, and then tested for a lower magnetic state in r²SCAN, but in the hybrids only at saddles with a narrow gap. \"HSE06, relaxed\" is no single point, but has each structure converged again in HSE06. At each charge DFT relaxed starting structures about the site, and for a full shell that stayed there a learned potential proposed more. The lowest form at the site was taken, which needn't be the lowest in the cell. Where hops were searched, it then settled, step by step, into any lower minimum that it reaches with its electrons kept, either over less than 0.2 eV or, if that minimum is no hop away, by a way no higher than its lowest hop. Values are for the settled form unless they say otherwise. Only intact H₂ was searched, and a split pair may lie lower. Its turning is treated as a harmonic vibration, which is crude in a wide void. A formation energy has the Fermi level at the conduction edge, counts O from ½O₂ and H from ½H₂ at rest, and has Kumagai and Oba's correction for a charge's images. A level (q/q′) is the Fermi level at which those charges tie. Levels are counted from the same method's conduction edge in the perfect cell, with its atoms at rest, so a negative one is in the gap and a positive one in the band. That edge is at Γ, from a 2×2×2 mesh. Electrons that spread over more than a quarter of the atoms are the band's, and give no value. Atoms' shares and charges, lengths and harmonic wavenumbers are r²SCAN's. A free energy adds the ideal gas and three modes for each atom that comes or goes, and no other change in the film's vibrations or edges. To see whether the glass itself had relaxed, each full shell's form was undone, with any missing O put back in the best of up to 25 holes. A form one hop away wasn't, and may include such a gain. It's the end of one of the lowest few hops, and others may end lower. In, Ga and Zn count as bonded to O within 2.65, 2.35 and 2.5 Å, and to H within 2.45, 2.2 and 2.25. A bond to O is broken or made if it passes that by 0.15 Å on both sides. Coordinates are in Å from the O, the vacant site, the H or the middle of two H.", "film's_making": "The film is modelled by 7 cubic, periodic and stoichiometric cells of 177 atoms, with no surface and no hydrogen of their own. A learned potential cooled each from a melt, at 30 K/ps from 1,900 to 700 K, at no pressure. Most compositions were cooled more slowly, but those like this one then tend to crystallise. 1 more of this film's cells was dropped for beginning to crystallise. r²SCAN relaxed the cells to zero pressure, though a cube keeps a shear stress of about 1 GPa, and aged them: it put a vacancy (neutral, and +2) or a proton at each O, or a hydride beside each metal atom, relaxed, undid that and relaxed again, and kept any form that was over 0.04 eV lower with no O–O or metal–metal bond. A wider search can still find lower ones. A sputtered or ALD film isn't made so, and its structure may differ.", "known_errors": "At 34 sites r²SCAN's search was repeated with twice the effort and another seed. Of their 60 forms, 49 kept their energy within 0.05 eV. Seven came out lower, by up to 0.4 eV (about 30% of r²SCAN's gap), and four higher, by up to 0.75. Forms in five compositions were relaxed again in cells eight times as large, in r²SCAN at the lower cutoff and with no new search. Some bare vacancies then gave their electrons to the band, and fell by 0.4 to 1.5 eV (30% of r²SCAN's gap or more), so the small cell can hold forms that a film wouldn't. They were all three neutral ones whose filled level lay within 0.3 eV of the conduction edge, three of 13 from there to 0.7, and seven of nine at +1 within 0.6, but none of 13 deeper forms. With electrons kept at the defect, 39 levels moved by 0.05 eV (root mean square; 4% of that gap), and 81 formation energies by 0.06, but 20 others, in which more than five atoms move over 0.5 Å, by 0.18 (15%). At the same structures, 16 r²SCAN levels differed in VASP by 0.04 eV, and 40 formation energies by 0.07 (root mean squares; 3 and 5% of the gap). From each method's conduction edge, 29 levels lay on average 0.57 eV higher in r²SCAN than in the RPA with G₀W₀'s edge, and 0.40 higher in HSE06 (19 and 14% of G₀W₀'s gap). DD-PBE0's and HISS's differed from the RPA's by 2 and 5% of it (root mean squares), though their gaps are 17% wider.", "lab_check": "We found no measured energy of H₂ in such a film, so that is unchecked. In crystalline ZnO, r²SCAN's harmonic H–H stretch was 1.4% under the one that measured lines imply.", "cell": {"atoms": "In60 Ga6 Zn6 O105", "side_Å": 13.24, "film's_density_g/cm³": 6.57}, "site": "cell 3, site 117, an O that was chosen beside its cell's widest void", "cell's_gap_eV": {"r²SCAN": 0.88, "HSE06": 1.93, "DD-PBE0": 2.62, "HISS": 2.84, "HSE06, relaxed": 2.02}, "charges": [{"charge": "0", "starting_structures": "33, of which 5 went to another place or bonding", "hydrogen_is": "H₂", "hydrogen": [{"nearest_O_Å": 2.191, "its_metals": "Zn at 2.24 Å (4 O), In at 2.42 Å (4 O)", "other_H_Å": 0.749, "Bader_charge_e": -0.09}, {"nearest_O_Å": 2.188, "other_H_Å": 0.749, "Bader_charge_e": 0.07}], "from_the_chosen_site_Å": 2.28, "film's_change": {"furthest_move": "O by 0.55 Å", "move_over_0.5_Å": "1 O", "bonds_broken": "1 In–O", "bonds_made": "1 In–O"}, "atoms_within_3.5_Å_xyz": "H 0.35 0.06 0.11; H -0.35 -0.06 -0.11; Zn -0.11 2.02 1.10; O -1.97 1.14 0.74; O 2.53 0.08 0.38; In 1.85 -1.83 0.33; O 0.36 -2.43 -0.94; In 2.23 1.30 -1.37; O 1.03 0.15 -2.73; O -2.16 -1.18 -1.66; O 1.14 2.78 -0.11; Zn -3.00 -0.46 0.08; O 0.79 1.38 2.67; O 0.61 -2.30 2.03; In -0.33 -1.45 -2.78; O -1.66 1.88 -2.08", "H's_wavenumbers_cm⁻¹": [4254, 781, 472, 378, 334, 160], "formation_energy_eV": {"r²SCAN": 0.34, "HSE06": 0.49, "DD-PBE0": 0.48, "HISS": 0.44, "HSE06, relaxed": 0.51}, "a_lower_form_one_hop_away": {"hop": "from H₂ to one H on metal and a hydroxyl", "barrier_in_r²SCAN_eV": 0.28, "formation_energy_eV": {"r²SCAN": -0.13, "HSE06": -0.05, "DD-PBE0": -0.06, "HISS": -0.06, "HSE06, relaxed": -0.04}}, "to_add_for_a_free_energy_eV": {"for its H, against 0.05 bar of H₂": {"100 °C": 0.58, "250 °C": 0.78, "400 °C": 0.98}}}], "note_on_the_runs": "A run of rough relaxations has up to four, with the time of all and the steps of the longest.", "run_times": ["rough r²SCAN relaxations of a search, in our DFT code, 12 runs (177 to 179 atoms): 35 to 621 s each on 8 vCPUs (AMD EPYC).", "relaxations with a learned potential, and not DFT (179 atoms): 7 s on one shared H100.", "r²SCAN relaxation and single point, in our DFT code, 3 runs (177 to 179 atoms): 276 to 321 s each on 8 vCPUs (AMD EPYC).", "single points in HSE06, DD-PBE0, HISS, with the search for lower states, in our DFT code, 2 runs (177 to 179 atoms): 40 to 41 s each on one H200.", "HSE06 relaxation and single point, in our DFT code, 2 runs (177 to 179 atoms): 21 to 23 s each on one H200.", "r²SCAN force constants by finite differences, in our DFT code (179 atoms): 527 s on 8 vCPUs (Intel Xeon).", "the molecule H₂ in each method, in our DFT code (2 atoms): 65 s on one H200.", "single points in r²SCAN, HSE06, DD-PBE0, HISS, with the search for lower states, in our DFT code (177 atoms): 129 s on one H200.", "single points in HSE06, with the search for lower states, in our DFT code (177 atoms): 39 s on one H200."]}